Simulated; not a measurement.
{"material": "amorphous Ti₀.₈Si₀.₂O₁.₇₁N₀.₁₉ on 4H-SiC", "family": "amorphous insulators on GaN and silicon carbide", "design": {"channel": "4H-SiC", "host": "Ti", "guest": "Si", "share": 0.2, "nitrogen": 0.1}, "what": "one periodic stack of amorphous Ti₀.₈Si₀.₂O₁.₇₁N₀.₁₉ and 4H-SiC(0001), with two interfaces", "formula": "Ti28C120H24N8O70Si127", "method": "Quenched from the melt with the learned potential PET-MAD, and partly relaxed in r²SCAN with the channel's inner planes held. The barriers use this stack's line-up, HSE06 edges for the channel, and dielectric-dependent PBE0 edges for the vibrating glass. The channel is two mirrored halves, whose backs are capped with hydrogen and face each other across a gap.", "check_against_measurements": {"summary": "Barriers for holes were compared with 18 photoemission values from three groups, mostly of simple oxides on GaN. A change of insulator within one group's values was 0.63 eV off, against 1.03 eV for predicting no change, but among the metal oxides alone it was hardly better than predicting no change. Barriers for electrons failed the same check (1.6 eV off, no better than no change), and oxynitrides, the interface's own dipole and the other properties are unchecked.", "properties": {"barrier for holes": {"bar": "missed, with an error in a change of 0.63 eV, where 0.5 was allowed and predicting no change gives 1.03", "least_change_taken_as_resolved": "0.65 eV"}}, "failed": {"barrier for electrons": "an error in a change of 1.63 eV, against a bar of 0.50 and 1.60 for predicting no change"}}, "known_limit": "Against 12 measured cases on GaN and SiC, ten of this method's conduction edges were within about 0.8 eV, as often high as low. MgO's was about 3 eV too low, and that of an oxide of Al and Ti 1.5 eV too high. So a change in the barrier for electrons between insulators was no better than predicting none.", "caveats": ["By our own rule, a cell is partly crystallised if its cations' strongest Bragg peak is over half a perfect crystal's. Glassy ones have 0.15 to 0.4 of it, and some lie between.", "The hybrid's gaps of these glasses can miss those of real films by about 2 eV either way. Silica's is 9.9 eV against a measured 8.9 (Afanas'ev and Stesmans, 2000), and MgO's barriers on GaN are 2.3 eV for holes and 0.1 for electrons, against a measured 1.2 and 2.8 (Supardan and colleagues, 2019)."], "quench_ps": 13.8, "partly_crystallised": false, "strongest_bragg_peak_of_the_cations": 0.261, "barriers_ev": {"electrons": -0.519, "holes": 2.045}, "r2scan_gap_at_one_k_point_ev": 1.289, "largest_force_left_ev_angstrom": 0.059, "structure_from_learned_potential": {"lattice_angstrom": [[9.228, 5.328, 0.0], [-9.228, 5.328, 0.0], [0.0, 0.0, 44.945]], "sites_fractional": [["Si", 0.0038, 0.5038, 0.609], ["Si", 0.1728, 0.835, 0.6115], ["Si", 0.9996, 0.0007, 0.6114], ["Si", 0.1613, 0.3313, 0.6105], ["Si", 0.3339, 0.6687, 0.6106], ["Si", 0.335, 0.1651, 0.6104], ["Si", 0.4995, 0.4995, 0.6096], ["Si", 0.6665, 0.8373, 0.609], ["Si", 0.5008, 0.0006, 0.608], ["Si", 0.6677, 0.3357, 0.6076], ["Si", 0.8331, 0.6662, 0.6092], ["Si", 0.834, 0.1686, 0.6074], ["C", 0.1686, 0.6699, 0.5953], ["C", 0.3345, 0.0002, 0.5957], ["C", 0.1672, 0.166, 0.5971], ["C", 0.3319, 0.4988, 0.5972], ["C", 0.5005, 0.8343, 0.595], ["C", 0.4983, 0.3328, 0.5951], ["C", 0.6663, 0.6693, 0.596], ["C", 0.8355, 0.0016, 0.5954], ["C", 0.6669, 0.168, 0.5948], ["C", 0.8356, 0.502, 0.5947], ["C", 0.0026, 0.8346, 0.5978], ["C", 0.9988, 0.3343, 0.5948], ["Si", 0.167, 0.6677, 0.5539], ["Si", 0.3332, 0.9995, 0.5537], ["Si", 0.1667, 0.1665, 0.5544], ["Si", 0.3328, 0.4996, 0.5544], ["Si", 0.4996, 0.8331, 0.5535], ["Si", 0.499, 0.333, 0.5535], ["Si", 0.6663, 0.6672, 0.5538], ["Si", 0.8341, 0.0002, 0.5535], ["Si", 0.6667, 0.167, 0.553], ["Si", 0.8341, 0.5006, 0.5533], ["Si", 0.0008, 0.8335, 0.5546], ["Si", 0.9999, 0.3336, 0.5533], ["C", 0.1667, 0.5, 0.5398], ["C", 0.3333, 0.8333, 0.5398], ["C", 0.1667, 1.0, 0.5398], ["C", 0.3333, 0.3333, 0.5398], ["C", 0.5, 0.6667, 0.5398], ["C", 0.5, 0.1667, 0.5398], ["C", 0.6667, 0.5, 0.5398], ["C", 0.8333, 0.8333, 0.5398], ["C", 0.6667, 1.0, 0.5398], ["C", 0.8333, 0.3333, 0.5398], ["C", 0.0, 0.6667, 0.5398], ["C", 0.0, 0.1667, 0.5398], ["Si", 0.1667, 0.5, 0.4977], ["Si", 0.3333, 0.8333, 0.4977], ["Si", 0.1667, 1.0, 0.4977], ["Si", 0.3333, 0.3333, 0.4977], ["Si", 0.5, 0.6667, 0.4977], ["Si", 0.5, 0.1667, 0.4977], ["Si", 0.6667, 0.5, 0.4977], ["Si", 0.8333, 0.8333, 0.4977], ["Si", 0.6667, 1.0, 0.4977], ["Si", 0.8333, 0.3333, 0.4977], ["Si", 0.0, 0.6667, 0.4977], ["Si", 0.0, 0.1667, 0.4977], ["C", 0.1667, 0.6667, 0.4837], ["C", 0.3333, 0.0, 0.4837], ["C", 0.1667, 0.1667, 0.4837], ["C", 0.3333, 0.5, 0.4837], ["C", 0.5, 0.8333, 0.4837], ["C", 0.5, 0.3333, 0.4837], ["C", 0.6667, 0.6667, 0.4837], ["C", 0.8333, 0.0, 0.4837], ["C", 0.6667, 0.1667, 0.4837], ["C", 0.8333, 0.5, 0.4837], ["C", 0.0, 0.8333, 0.4837], ["C", 0.0, 0.3333, 0.4837], ["Si", 0.1667, 0.6667, 0.4417], ["Si", 0.3333, 0.0, 0.4417], ["Si", 0.1667, 0.1667, 0.4417], ["Si", 0.3333, 0.5, 0.4417], ["Si", 0.5, 0.8333, 0.4417], ["Si", 0.5, 0.3333, 0.4417], ["Si", 0.6667, 0.6667, 0.4417], ["Si", 0.8333, 0.0, 0.4417], ["Si", 0.6667, 0.1667, 0.4417], ["Si", 0.8333, 0.5, 0.4417], ["Si", 0.0, 0.8333, 0.4417], ["Si", 0.0, 0.3333, 0.4417], ["C", 1.0, 0.5, 0.4278], ["C", 0.1667, 0.8333, 0.4278], ["C", 0.0, 0.0, 0.4278], ["C", 0.1667, 0.3333, 0.4278], ["C", 0.3333, 0.6667, 0.4278], ["C", 0.3333, 0.1667, 0.4278], ["C", 0.5, 0.5, 0.4278], ["C", 0.6667, 0.8333, 0.4278], ["C", 0.5, 1.0, 0.4278], ["C", 0.6667, 0.3333, 0.4278], ["C", 0.8333, 0.6667, 0.4278], ["C", 0.8333, 0.1667, 0.4278], ["Si", 1.0, 0.5, 0.3856], ["Si", 0.1667, 0.8333, 0.3856], ["Si", 0.0, 0.0, 0.3856], ["Si", 0.1667, 0.3333, 0.3856], ["Si", 0.3333, 0.6667, 0.3856], ["Si", 0.3333, 0.1667, 0.3856], ["Si", 0.5, 0.5, 0.3856], ["Si", 0.6667, 0.8333, 0.3856], ["Si", 0.5, 1.0, 0.3856], ["Si", 0.6667, 0.3333, 0.3856], ["Si", 0.8333, 0.6667, 0.3856], ["Si", 0.8333, 0.1667, 0.3856], ["C", 0.1667, 0.6667, 0.3716], ["C", 0.3333, 0.0, 0.3716], ["C", 0.1667, 0.1667, 0.3716], ["C", 0.3333, 0.5, 0.3716], ["C", 0.5, 0.8333, 0.3716], ["C", 0.5, 0.3333, 0.3716], ["C", 0.6667, 0.6667, 0.3716], ["C", 0.8333, 0.0, 0.3716], ["C", 0.6667, 0.1667, 0.3716], ["C", 0.8333, 0.5, 0.3716], ["C", 0.0, 0.8333, 0.3716], ["C", 0.0, 0.3333, 0.3716], ["H", 0.1667, 0.6667, 0.3478], ["H", 0.3333, 0.0, 0.3478], ["H", 0.1667, 0.1667, 0.3478], ["H", 0.3333, 0.5, 0.3478], ["H", 0.5, 0.8333, 0.3478], ["H", 0.5, 0.3333, 0.3478], ["H", 0.6667, 0.6667, 0.3478], ["H", 0.8333, 0.0, 0.3478], ["H", 0.6667, 0.1667, 0.3478], ["H", 0.8333, 0.5, 0.3478], ["H", 0.0, 0.8333, 0.3478], ["H", 0.0, 0.3333, 0.3478], ["Si", 0.0061, 0.507, 0.9997], ["Si", 0.1692, 0.8422, 0.9991], ["Si", 0.9995, 0.0052, 0.0002], ["Si", 0.1706, 0.3434, 0.9995], ["Si", 0.3353, 0.6735, 0.0003], ["Si", 0.3316, 0.1724, 0.0003], ["Si", 0.5008, 0.5048, 0.0005], ["Si", 0.6692, 0.8414, 0.0018], ["Si", 0.4999, 0.0044, 0.0001], ["Si", 0.6704, 0.3387, 0.9996], ["Si", 0.832, 0.6728, 0.9993], ["Si", 0.8366, 0.1769, 0.9991], ["C", 0.1687, 0.6746, 0.0137], ["C", 0.3339, 0.0062, 0.0141], ["C", 0.1654, 0.1729, 0.014], ["C", 0.336, 0.5072, 0.0145], ["C", 0.5008, 0.8382, 0.0144], ["C", 0.5021, 0.3374, 0.0135], ["C", 0.6669, 0.6712, 0.0144], ["C", 0.8361, 0.009, 0.0142], ["C", 0.6675, 0.1708, 0.0137], ["C", 0.8372, 0.5071, 0.013], ["C", 0.0008, 0.8378, 0.0135], ["C", 0.0035, 0.3404, 0.0141], ["Si", 0.1668, 0.668, 0.0558], ["Si", 0.3333, 0.001, 0.0559], ["Si", 0.1661, 0.1677, 0.0559], ["Si", 0.3337, 0.5012, 0.0561], ["Si", 0.4998, 0.8339, 0.0562], ["Si", 0.5005, 0.3337, 0.0557], ["Si", 0.6666, 0.667, 0.0561], ["Si", 0.8343, 0.0022, 0.056], ["Si", 0.6667, 0.1673, 0.0557], ["Si", 0.8342, 0.5014, 0.0555], ["Si", 0.0003, 0.8338, 0.0557], ["Si", 0.0006, 0.3343, 0.0558], ["C", 0.1667, 0.5, 0.0699], ["C", 0.3333, 0.8333, 0.0699], ["C", 0.1667, 1.0, 0.0699], ["C", 0.3333, 0.3333, 0.0699], ["C", 0.5, 0.6667, 0.0699], ["C", 0.5, 0.1667, 0.0699], ["C", 0.6667, 0.5, 0.0699], ["C", 0.8333, 0.8333, 0.0699], ["C", 0.6667, 1.0, 0.0699], ["C", 0.8333, 0.3333, 0.0699], ["C", 0.0, 0.6667, 0.0699], ["C", 0.0, 0.1667, 0.0699], ["Si", 0.1667, 0.5, 0.112], ["Si", 0.3333, 0.8333, 0.112], ["Si", 0.1667, 1.0, 0.112], ["Si", 0.3333, 0.3333, 0.112], ["Si", 0.5, 0.6667, 0.112], ["Si", 0.5, 0.1667, 0.112], ["Si", 0.6667, 0.5, 0.112], ["Si", 0.8333, 0.8333, 0.112], ["Si", 0.6667, 1.0, 0.112], ["Si", 0.8333, 0.3333, 0.112], ["Si", 0.0, 0.6667, 0.112], ["Si", 0.0, 0.1667, 0.112], ["C", 0.1667, 0.6667, 0.1261], ["C", 0.3333, 0.0, 0.1261], ["C", 0.1667, 0.1667, 0.1261], ["C", 0.3333, 0.5, 0.1261], ["C", 0.5, 0.8333, 0.1261], ["C", 0.5, 0.3333, 0.1261], ["C", 0.6667, 0.6667, 0.1261], ["C", 0.8333, 0.0, 0.1261], ["C", 0.6667, 0.1667, 0.1261], ["C", 0.8333, 0.5, 0.1261], ["C", 0.0, 0.8333, 0.1261], ["C", 0.0, 0.3333, 0.1261], ["Si", 0.1667, 0.6667, 0.1681], ["Si", 0.3333, 0.0, 0.1681], ["Si", 0.1667, 0.1667, 0.1681], ["Si", 0.3333, 0.5, 0.1681], ["Si", 0.5, 0.8333, 0.1681], ["Si", 0.5, 0.3333, 0.1681], ["Si", 0.6667, 0.6667, 0.1681], ["Si", 0.8333, 0.0, 0.1681], ["Si", 0.6667, 0.1667, 0.1681], ["Si", 0.8333, 0.5, 0.1681], ["Si", 0.0, 0.8333, 0.1681], ["Si", 0.0, 0.3333, 0.1681], ["C", 1.0, 0.5, 0.1819], ["C", 0.1667, 0.8333, 0.1819], ["C", 0.0, 0.0, 0.1819], ["C", 0.1667, 0.3333, 0.1819], ["C", 0.3333, 0.6667, 0.1819], ["C", 0.3333, 0.1667, 0.1819], ["C", 0.5, 0.5, 0.1819], ["C", 0.6667, 0.8333, 0.1819], ["C", 0.5, 1.0, 0.1819], ["C", 0.6667, 0.3333, 0.1819], ["C", 0.8333, 0.6667, 0.1819], ["C", 0.8333, 0.1667, 0.1819], ["Si", 1.0, 0.5, 0.2241], ["Si", 0.1667, 0.8333, 0.2241], ["Si", 0.0, 0.0, 0.2241], ["Si", 0.1667, 0.3333, 0.2241], ["Si", 0.3333, 0.6667, 0.2241], ["Si", 0.3333, 0.1667, 0.2241], ["Si", 0.5, 0.5, 0.2241], ["Si", 0.6667, 0.8333, 0.2241], ["Si", 0.5, 1.0, 0.2241], ["Si", 0.6667, 0.3333, 0.2241], ["Si", 0.8333, 0.6667, 0.2241], ["Si", 0.8333, 0.1667, 0.2241], ["C", 0.1667, 0.6667, 0.2381], ["C", 0.3333, 0.0, 0.2381], ["C", 0.1667, 0.1667, 0.2381], ["C", 0.3333, 0.5, 0.2381], ["C", 0.5, 0.8333, 0.2381], ["C", 0.5, 0.3333, 0.2381], ["C", 0.6667, 0.6667, 0.2381], ["C", 0.8333, 0.0, 0.2381], ["C", 0.6667, 0.1667, 0.2381], ["C", 0.8333, 0.5, 0.2381], ["C", 0.0, 0.8333, 0.2381], ["C", 0.0, 0.3333, 0.2381], ["H", 0.1667, 0.6667, 0.2619], ["H", 0.3333, 0.0, 0.2619], ["H", 0.1667, 0.1667, 0.2619], ["H", 0.3333, 0.5, 0.2619], ["H", 0.5, 0.8333, 0.2619], ["H", 0.5, 0.3333, 0.2619], ["H", 0.6667, 0.6667, 0.2619], ["H", 0.8333, 0.0, 0.2619], ["H", 0.6667, 0.1667, 0.2619], ["H", 0.8333, 0.5, 0.2619], ["H", 0.0, 0.8333, 0.2619], ["H", 0.0, 0.3333, 0.2619], ["O", 0.021, 0.3678, 0.9097], ["O", 0.8861, 0.5298, 0.9133], ["O", 0.8157, 0.1568, 0.6452], ["Ti", 0.5208, 0.1751, 0.9036], ["O", 0.3048, 0.4745, 0.9135], ["O", 0.4129, 0.0029, 0.7608], ["O", 0.6927, 0.3481, 0.9635], ["Ti", 0.324, 0.0235, 0.6776], ["N", 0.0181, 0.5041, 0.6469], ["O", 0.593, 0.1992, 0.8074], ["O", 0.9596, 0.891, 0.912], ["O", 0.9115, 0.5399, 0.7557], ["Ti", 0.2692, 0.7428, 0.8712], ["O", 0.5354, 0.2066, 0.8621], ["O", 0.1818, 0.8618, 0.9622], ["O", 0.8351, 0.8896, 0.7098], ["O", 0.8088, 0.6421, 0.6453], ["N", 0.3298, 0.68, 0.6477], ["O", 0.5223, 0.495, 0.646], ["Ti", 0.6522, 0.3795, 0.8347], ["O", 0.9909, 0.9892, 0.9634], ["Ti", 0.1654, 0.0401, 0.9371], ["Ti", 0.9043, 0.5684, 0.8764], ["O", 0.5229, 0.0109, 0.645], ["O", 0.0298, 0.1921, 0.7009], ["Ti", 0.7938, 0.7238, 0.8296], ["Si", 0.5659, 0.0901, 0.779], ["O", 0.0795, 0.7331, 0.8638], ["O", 0.3213, 0.8447, 0.7012], ["Si", 0.3143, 0.2827, 0.8277], ["Ti", 0.1605, 0.359, 0.7201], ["O", 0.8057, 0.8503, 0.8593], ["Ti", 0.6884, 0.7848, 0.7358], ["O", 0.8699, 0.0686, 0.8922], ["Ti", 0.37, 0.8365, 0.7398], ["O", 0.6502, 0.7275, 0.8095], ["Ti", 0.8595, 0.5069, 0.7105], ["O", 0.3234, 0.9285, 0.8472], ["Ti", 0.1637, 0.4576, 0.8243], ["O", 0.1627, 0.4873, 0.6935], ["O", 0.0108, 0.6473, 0.6967], ["O", 0.2961, 0.3217, 0.8617], ["Ti", 0.1475, 0.9397, 0.839], ["O", 0.3228, 0.6794, 0.9637], ["Ti", 0.526, 0.438, 0.7218], ["O", 0.4909, 0.1507, 0.6997], ["Ti", 0.1967, 0.6748, 0.6712], ["O", 0.0465, 0.5006, 0.8016], ["O", 0.5564, 0.961, 0.8018], ["Ti", 0.5057, 0.7692, 0.816], ["O", 0.3124, 0.0146, 0.9157], ["O", 0.8427, 0.2041, 0.9634], ["O", 0.0798, 0.4084, 0.7509], ["Si", 0.0659, 0.5375, 0.7665], ["O", 0.6675, 0.0205, 0.6938], ["O", 0.486, 0.3145, 0.9156], ["O", 0.192, 0.3712, 0.9635], ["Ti", 0.0013, 0.0131, 0.6883], ["Ti", 0.6684, 0.1747, 0.7126], ["Si", 0.9307, 0.9611, 0.8824], ["O", 0.5542, 0.62, 0.7206], ["O", 0.3258, 0.3492, 0.7225], ["Ti", 0.3613, 0.3531, 0.9389], ["O", 0.7834, 0.7073, 0.759], ["O", 0.2042, 0.6907, 0.7567], ["O", 0.1753, 0.1947, 0.9149], ["O", 0.6281, 0.4255, 0.7541], ["Ti", 0.802, 0.8236, 0.9413], ["N", 0.3029, 0.1751, 0.9627], ["Ti", 0.3419, 0.8745, 0.9362], ["O", 0.3391, 0.1452, 0.6467], ["Ti", 0.527, 0.0402, 0.8404], ["O", 0.1685, 0.0137, 0.6962], ["O", 0.7701, 0.5374, 0.8051], ["O", 0.6701, 0.8685, 0.6455], ["O", 0.02, 0.5039, 0.9628], ["O", 0.2176, 0.5614, 0.8601], ["Si", 0.6677, 0.4941, 0.658], ["O", 0.1956, 0.8455, 0.6483], ["O", 0.4914, 0.3778, 0.8231], ["O", 0.6689, 0.798, 0.9106], ["Si", 0.7719, 0.5568, 0.7697], ["O", 0.5097, 0.9617, 0.9058], ["Ti", 0.8627, 0.2483, 0.879], ["O", 0.9862, 0.9949, 0.648], ["O", 0.2599, 0.1142, 0.8199], ["O", 0.7398, 0.5661, 0.8583], ["O", 0.7018, 0.0877, 0.8575], ["O", 0.1245, 0.3103, 0.6457], ["Ti", 0.834, 0.3478, 0.9398], ["O", 0.6859, 0.855, 0.966], ["O", 0.6677, 0.3521, 0.6437], ["N", 0.4898, 0.8232, 0.8552], ["Ti", 0.9986, 0.3531, 0.6684], ["O", 0.5421, 0.8329, 0.7461], ["N", 0.7218, 0.2368, 0.9079], ["Ti", 0.185, 0.5324, 0.9362], ["O", 0.3354, 0.6245, 0.8074], ["O", 0.4842, 0.989, 0.9642], ["Si", 0.6655, 0.0081, 0.6584], ["O", 0.4907, 0.492, 0.9641], ["O", 0.836, 0.3908, 0.8559], ["Ti", 0.635, 0.9164, 0.8868], ["O", 0.0379, 0.2999, 0.8545], ["N", 0.6749, 0.4809, 0.6947], ["O", 0.2262, 0.34, 0.8077], ["N", 0.8401, 0.3281, 0.6992], ["O", 0.9818, 0.8315, 0.817], ["N", 0.2399, 0.702, 0.9119], ["Ti", 0.1699, 0.33, 0.8879], ["O", 0.8175, 0.6868, 0.9629], ["O", 0.6889, 0.1655, 0.7539], ["O", 0.0831, 0.0238, 0.8648]]}, "structure_after_r2scan": {"lattice_angstrom": [[9.228, 5.328, 0.0], [-9.228, 5.328, 0.0], [0.0, 0.0, 44.945]], "sites_fractional": [["Si", 0.0019, 0.5, 0.6093], ["Si", 0.1716, 0.832, 0.6116], ["Si", 0.998, 0.997, 0.6114], ["Si", 0.1599, 0.3273, 0.6107], ["Si", 0.3328, 0.6648, 0.6107], ["Si", 0.334, 0.1619, 0.6108], ["Si", 0.4994, 0.4969, 0.6098], ["Si", 0.6654, 0.8346, 0.6091], ["Si", 0.4997, 0.9985, 0.6082], ["Si", 0.667, 0.3332, 0.6075], ["Si", 0.8323, 0.6638, 0.6092], ["Si", 0.8322, 0.1653, 0.6076], ["C", 0.1675, 0.6669, 0.5956], ["C", 0.3336, 0.9978, 0.5959], ["C", 0.1664, 0.1629, 0.5974], ["C", 0.3312, 0.4955, 0.5973], ["C", 0.4992, 0.8318, 0.5952], ["C", 0.4973, 0.3299, 0.5954], ["C", 0.6657, 0.6674, 0.5961], ["C", 0.8345, 0.999, 0.5956], ["C", 0.666, 0.1657, 0.5949], ["C", 0.8348, 0.4998, 0.5947], ["C", 0.0018, 0.8319, 0.5978], ["C", 0.9977, 0.3312, 0.5949], ["Si", 0.1667, 0.6671, 0.5539], ["Si", 0.3331, 0.9992, 0.5538], ["Si", 0.1667, 0.1659, 0.5545], ["Si", 0.3328, 0.4989, 0.5545], ["Si", 0.4993, 0.8325, 0.5536], ["Si", 0.4986, 0.3323, 0.5536], ["Si", 0.6662, 0.667, 0.5539], ["Si", 0.834, 0.9998, 0.5536], ["Si", 0.6666, 0.1667, 0.5531], ["Si", 0.8342, 0.5003, 0.5533], ["Si", 0.0007, 0.833, 0.5545], ["Si", 0.9995, 0.333, 0.5534], ["C", 0.1667, 0.5, 0.5398], ["C", 0.3333, 0.8333, 0.5398], ["C", 0.1667, 1.0, 0.5398], ["C", 0.3333, 0.3333, 0.5398], ["C", 0.5, 0.6667, 0.5398], ["C", 0.5, 0.1667, 0.5398], ["C", 0.6667, 0.5, 0.5398], ["C", 0.8333, 0.8333, 0.5398], ["C", 0.6667, 1.0, 0.5398], ["C", 0.8333, 0.3333, 0.5398], ["C", 0.0, 0.6667, 0.5398], ["C", 0.0, 0.1667, 0.5398], ["Si", 0.1667, 0.5, 0.4977], ["Si", 0.3333, 0.8333, 0.4977], ["Si", 0.1667, 1.0, 0.4977], ["Si", 0.3333, 0.3333, 0.4977], ["Si", 0.5, 0.6667, 0.4977], ["Si", 0.5, 0.1667, 0.4977], ["Si", 0.6667, 0.5, 0.4977], ["Si", 0.8333, 0.8333, 0.4977], ["Si", 0.6667, 1.0, 0.4977], ["Si", 0.8333, 0.3333, 0.4977], ["Si", 0.0, 0.6667, 0.4977], ["Si", 0.0, 0.1667, 0.4977], ["C", 0.1667, 0.6667, 0.4837], ["C", 0.3333, 0.0, 0.4837], ["C", 0.1667, 0.1667, 0.4837], ["C", 0.3333, 0.5, 0.4837], ["C", 0.5, 0.8333, 0.4837], ["C", 0.5, 0.3333, 0.4837], ["C", 0.6667, 0.6667, 0.4837], ["C", 0.8333, 0.0, 0.4837], ["C", 0.6667, 0.1667, 0.4837], ["C", 0.8333, 0.5, 0.4837], ["C", 0.0, 0.8333, 0.4837], ["C", 0.0, 0.3333, 0.4837], ["Si", 0.1667, 0.6667, 0.4417], ["Si", 0.3333, 0.0, 0.4417], ["Si", 0.1667, 0.1667, 0.4417], ["Si", 0.3333, 0.5, 0.4417], ["Si", 0.5, 0.8333, 0.4417], ["Si", 0.5, 0.3333, 0.4417], ["Si", 0.6667, 0.6667, 0.4417], ["Si", 0.8333, 0.0, 0.4417], ["Si", 0.6667, 0.1667, 0.4417], ["Si", 0.8333, 0.5, 0.4417], ["Si", 0.0, 0.8333, 0.4417], ["Si", 0.0, 0.3333, 0.4417], ["C", 1.0, 0.5, 0.4278], ["C", 0.1667, 0.8333, 0.4278], ["C", 0.0, 0.0, 0.4278], ["C", 0.1667, 0.3333, 0.4278], ["C", 0.3333, 0.6667, 0.4278], ["C", 0.3333, 0.1667, 0.4278], ["C", 0.5, 0.5, 0.4278], ["C", 0.6667, 0.8333, 0.4278], ["C", 0.5, 1.0, 0.4278], ["C", 0.6667, 0.3333, 0.4278], ["C", 0.8333, 0.6667, 0.4278], ["C", 0.8333, 0.1667, 0.4278], ["Si", 1.0, 0.5, 0.3856], ["Si", 0.1667, 0.8333, 0.3856], ["Si", 0.0, 0.0, 0.3856], ["Si", 0.1667, 0.3333, 0.3856], ["Si", 0.3333, 0.6667, 0.3856], ["Si", 0.3333, 0.1667, 0.3856], ["Si", 0.5, 0.5, 0.3856], ["Si", 0.6667, 0.8333, 0.3856], ["Si", 0.5, 1.0, 0.3856], ["Si", 0.6667, 0.3333, 0.3856], ["Si", 0.8333, 0.6667, 0.3856], ["Si", 0.8333, 0.1667, 0.3856], ["C", 0.1667, 0.6667, 0.3716], ["C", 0.3333, 0.0, 0.3716], ["C", 0.1667, 0.1667, 0.3716], ["C", 0.3333, 0.5, 0.3716], ["C", 0.5, 0.8333, 0.3716], ["C", 0.5, 0.3333, 0.3716], ["C", 0.6667, 0.6667, 0.3716], ["C", 0.8333, 0.0, 0.3716], ["C", 0.6667, 0.1667, 0.3716], ["C", 0.8333, 0.5, 0.3716], ["C", 0.0, 0.8333, 0.3716], ["C", 0.0, 0.3333, 0.3716], ["H", 0.1667, 0.6667, 0.3478], ["H", 0.3333, 0.0, 0.3478], ["H", 0.1667, 0.1667, 0.3478], ["H", 0.3333, 0.5, 0.3478], ["H", 0.5, 0.8333, 0.3478], ["H", 0.5, 0.3333, 0.3478], ["H", 0.6667, 0.6667, 0.3478], ["H", 0.8333, 0.0, 0.3478], ["H", 0.6667, 0.1667, 0.3478], ["H", 0.8333, 0.5, 0.3478], ["H", 0.0, 0.8333, 0.3478], ["H", 0.0, 0.3333, 0.3478], ["Si", 0.0039, 0.5012, 0.9996], ["Si", 0.1674, 0.8371, 0.9993], ["Si", 0.9979, 0.0, 0.0004], ["Si", 0.1689, 0.3381, 0.9998], ["Si", 0.3334, 0.6686, 0.0004], ["Si", 0.3303, 0.1672, 0.0005], ["Si", 0.4992, 0.4995, 0.0003], ["Si", 0.668, 0.8366, 0.0017], ["Si", 0.4982, 0.9994, 0.0001], ["Si", 0.6687, 0.3335, 0.9998], ["Si", 0.8307, 0.6675, 0.0001], ["Si", 0.8348, 0.171, 0.9996], ["C", 0.1669, 0.6698, 0.0134], ["C", 0.3327, 0.0016, 0.0141], ["C", 0.1641, 0.1684, 0.0139], ["C", 0.3349, 0.503, 0.0142], ["C", 0.4996, 0.8339, 0.0141], ["C", 0.501, 0.3332, 0.0135], ["C", 0.6651, 0.6665, 0.0143], ["C", 0.8348, 0.0043, 0.0142], ["C", 0.6657, 0.1661, 0.0137], ["C", 0.8357, 0.5021, 0.0129], ["C", 0.9996, 0.8335, 0.0136], ["C", 0.002, 0.3357, 0.0142], ["Si", 0.1663, 0.6671, 0.0558], ["Si", 0.3331, 0.0003, 0.0559], ["Si", 0.1657, 0.1669, 0.0559], ["Si", 0.3336, 0.5007, 0.056], ["Si", 0.4997, 0.8331, 0.0561], ["Si", 0.5002, 0.3328, 0.0558], ["Si", 0.666, 0.6661, 0.0561], ["Si", 0.834, 0.0014, 0.0561], ["Si", 0.6662, 0.1663, 0.0558], ["Si", 0.8341, 0.5005, 0.0556], ["Si", 0.0001, 0.8331, 0.0558], ["Si", 0.0005, 0.3336, 0.0559], ["C", 0.1667, 0.5, 0.0699], ["C", 0.3333, 0.8333, 0.0699], ["C", 0.1667, 1.0, 0.0699], ["C", 0.3333, 0.3333, 0.0699], ["C", 0.5, 0.6667, 0.0699], ["C", 0.5, 0.1667, 0.0699], ["C", 0.6667, 0.5, 0.0699], ["C", 0.8333, 0.8333, 0.0699], ["C", 0.6667, 1.0, 0.0699], ["C", 0.8333, 0.3333, 0.0699], ["C", 0.0, 0.6667, 0.0699], ["C", 0.0, 0.1667, 0.0699], ["Si", 0.1667, 0.5, 0.112], ["Si", 0.3333, 0.8333, 0.112], ["Si", 0.1667, 1.0, 0.112], ["Si", 0.3333, 0.3333, 0.112], ["Si", 0.5, 0.6667, 0.112], ["Si", 0.5, 0.1667, 0.112], ["Si", 0.6667, 0.5, 0.112], ["Si", 0.8333, 0.8333, 0.112], ["Si", 0.6667, 1.0, 0.112], ["Si", 0.8333, 0.3333, 0.112], ["Si", 0.0, 0.6667, 0.112], ["Si", 0.0, 0.1667, 0.112], ["C", 0.1667, 0.6667, 0.1261], ["C", 0.3333, 0.0, 0.1261], ["C", 0.1667, 0.1667, 0.1261], ["C", 0.3333, 0.5, 0.1261], ["C", 0.5, 0.8333, 0.1261], ["C", 0.5, 0.3333, 0.1261], ["C", 0.6667, 0.6667, 0.1261], ["C", 0.8333, 0.0, 0.1261], ["C", 0.6667, 0.1667, 0.1261], ["C", 0.8333, 0.5, 0.1261], ["C", 0.0, 0.8333, 0.1261], ["C", 0.0, 0.3333, 0.1261], ["Si", 0.1667, 0.6667, 0.1681], ["Si", 0.3333, 0.0, 0.1681], ["Si", 0.1667, 0.1667, 0.1681], ["Si", 0.3333, 0.5, 0.1681], ["Si", 0.5, 0.8333, 0.1681], ["Si", 0.5, 0.3333, 0.1681], ["Si", 0.6667, 0.6667, 0.1681], ["Si", 0.8333, 0.0, 0.1681], ["Si", 0.6667, 0.1667, 0.1681], ["Si", 0.8333, 0.5, 0.1681], ["Si", 0.0, 0.8333, 0.1681], ["Si", 0.0, 0.3333, 0.1681], ["C", 1.0, 0.5, 0.1819], ["C", 0.1667, 0.8333, 0.1819], ["C", 0.0, 0.0, 0.1819], ["C", 0.1667, 0.3333, 0.1819], ["C", 0.3333, 0.6667, 0.1819], ["C", 0.3333, 0.1667, 0.1819], ["C", 0.5, 0.5, 0.1819], ["C", 0.6667, 0.8333, 0.1819], ["C", 0.5, 1.0, 0.1819], ["C", 0.6667, 0.3333, 0.1819], ["C", 0.8333, 0.6667, 0.1819], ["C", 0.8333, 0.1667, 0.1819], ["Si", 1.0, 0.5, 0.2241], ["Si", 0.1667, 0.8333, 0.2241], ["Si", 0.0, 0.0, 0.2241], ["Si", 0.1667, 0.3333, 0.2241], ["Si", 0.3333, 0.6667, 0.2241], ["Si", 0.3333, 0.1667, 0.2241], ["Si", 0.5, 0.5, 0.2241], ["Si", 0.6667, 0.8333, 0.2241], ["Si", 0.5, 1.0, 0.2241], ["Si", 0.6667, 0.3333, 0.2241], ["Si", 0.8333, 0.6667, 0.2241], ["Si", 0.8333, 0.1667, 0.2241], ["C", 0.1667, 0.6667, 0.2381], ["C", 0.3333, 0.0, 0.2381], ["C", 0.1667, 0.1667, 0.2381], ["C", 0.3333, 0.5, 0.2381], ["C", 0.5, 0.8333, 0.2381], ["C", 0.5, 0.3333, 0.2381], ["C", 0.6667, 0.6667, 0.2381], ["C", 0.8333, 0.0, 0.2381], ["C", 0.6667, 0.1667, 0.2381], ["C", 0.8333, 0.5, 0.2381], ["C", 0.0, 0.8333, 0.2381], ["C", 0.0, 0.3333, 0.2381], ["H", 0.1667, 0.6667, 0.2619], ["H", 0.3333, 0.0, 0.2619], ["H", 0.1667, 0.1667, 0.2619], ["H", 0.3333, 0.5, 0.2619], ["H", 0.5, 0.8333, 0.2619], ["H", 0.5, 0.3333, 0.2619], ["H", 0.6667, 0.6667, 0.2619], ["H", 0.8333, 0.0, 0.2619], ["H", 0.6667, 0.1667, 0.2619], ["H", 0.8333, 0.5, 0.2619], ["H", 0.0, 0.8333, 0.2619], ["H", 0.0, 0.3333, 0.2619], ["O", 0.0157, 0.3452, 0.9094], ["O", 0.8783, 0.5077, 0.9129], ["O", 0.8123, 0.1525, 0.6456], ["Ti", 0.5157, 0.154, 0.9042], ["O", 0.3021, 0.4567, 0.9136], ["O", 0.4136, 0.9754, 0.7609], ["O", 0.6893, 0.3377, 0.9635], ["Ti", 0.3219, 0.0181, 0.6782], ["N", 0.012, 0.4961, 0.6474], ["O", 0.5864, 0.1647, 0.8082], ["O", 0.9597, 0.8703, 0.9131], ["O", 0.9128, 0.5131, 0.756], ["Ti", 0.2607, 0.7088, 0.8714], ["O", 0.5287, 0.1787, 0.8621], ["O", 0.1782, 0.8527, 0.9622], ["O", 0.8225, 0.8532, 0.7084], ["O", 0.8102, 0.6403, 0.6454], ["N", 0.3256, 0.6704, 0.6481], ["O", 0.5236, 0.493, 0.6461], ["Ti", 0.6415, 0.3464, 0.835], ["O", 0.9894, 0.981, 0.9635], ["Ti", 0.1641, 0.0257, 0.9376], ["Ti", 0.8964, 0.5368, 0.8756], ["O", 0.52, 0.0076, 0.6454], ["O", 0.0193, 0.1669, 0.7008], ["Ti", 0.7888, 0.6904, 0.8293], ["Si", 0.5653, 0.0582, 0.7796], ["O", 0.0727, 0.6982, 0.8633], ["O", 0.3239, 0.8384, 0.7009], ["Si", 0.3054, 0.2503, 0.8272], ["Ti", 0.1579, 0.3343, 0.7189], ["O", 0.8043, 0.8131, 0.86], ["Ti", 0.6759, 0.7429, 0.7351], ["O", 0.8635, 0.0374, 0.8917], ["Ti", 0.3679, 0.8111, 0.7392], ["O", 0.6478, 0.6996, 0.8095], ["Ti", 0.8591, 0.4983, 0.7108], ["O", 0.3175, 0.8956, 0.8479], ["Ti", 0.1566, 0.4237, 0.8246], ["O", 0.1567, 0.4687, 0.694], ["O", 0.0146, 0.6366, 0.6976], ["O", 0.2874, 0.2939, 0.8609], ["Ti", 0.1427, 0.9076, 0.839], ["O", 0.319, 0.6705, 0.9635], ["Ti", 0.5181, 0.3863, 0.7196], ["O", 0.4877, 0.159, 0.7025], ["Ti", 0.1971, 0.6699, 0.6715], ["O", 0.0454, 0.4736, 0.8017], ["O", 0.5508, 0.9277, 0.8025], ["Ti", 0.5011, 0.7374, 0.8173], ["O", 0.3095, 0.9969, 0.916], ["O", 0.84, 0.193, 0.9637], ["O", 0.08, 0.3795, 0.751], ["Si", 0.0655, 0.5089, 0.7664], ["O", 0.6595, 0.0134, 0.6941], ["O", 0.4834, 0.2969, 0.9151], ["O", 0.1893, 0.3616, 0.9635], ["Ti", 0.9892, 0.9882, 0.6884], ["Ti", 0.665, 0.1652, 0.7147], ["Si", 0.9263, 0.9302, 0.8826], ["O", 0.5413, 0.5718, 0.7243], ["O", 0.3181, 0.3165, 0.7203], ["Ti", 0.3622, 0.3399, 0.9387], ["O", 0.7784, 0.6711, 0.7583], ["O", 0.2033, 0.6626, 0.7563], ["O", 0.1738, 0.1778, 0.9146], ["O", 0.634, 0.3876, 0.7511], ["Ti", 0.8035, 0.8128, 0.9425], ["N", 0.3017, 0.1645, 0.9626], ["Ti", 0.3391, 0.8571, 0.937], ["O", 0.3372, 0.1392, 0.6474], ["Ti", 0.5205, 0.0104, 0.8409], ["O", 0.1621, 0.996, 0.6965], ["O", 0.7601, 0.5007, 0.8045], ["O", 0.6667, 0.8647, 0.6457], ["O", 0.0162, 0.4923, 0.9625], ["O", 0.2107, 0.5243, 0.8615], ["Si", 0.6694, 0.4923, 0.6578], ["O", 0.1948, 0.8391, 0.6486], ["O", 0.4819, 0.3453, 0.8222], ["O", 0.6683, 0.7756, 0.9113], ["Si", 0.7677, 0.5216, 0.7692], ["O", 0.5033, 0.9369, 0.9067], ["Ti", 0.8586, 0.2203, 0.88], ["O", 0.9824, 0.9854, 0.6482], ["O", 0.2537, 0.0818, 0.8199], ["O", 0.7289, 0.5303, 0.8577], ["O", 0.6921, 0.0567, 0.8588], ["O", 0.12, 0.303, 0.6458], ["Ti", 0.827, 0.332, 0.9403], ["O", 0.6852, 0.8469, 0.9658], ["O", 0.6684, 0.3497, 0.6436], ["N", 0.4845, 0.7898, 0.8563], ["Ti", 0.994, 0.3451, 0.6681], ["O", 0.5334, 0.7994, 0.7442], ["N", 0.7167, 0.2135, 0.9084], ["Ti", 0.1803, 0.5137, 0.9371], ["O", 0.331, 0.5904, 0.8093], ["O", 0.4802, 0.9807, 0.9641], ["Si", 0.6622, 0.0038, 0.6588], ["O", 0.488, 0.4808, 0.9639], ["O", 0.8285, 0.3588, 0.856], ["Ti", 0.6272, 0.8885, 0.8881], ["O", 0.0279, 0.2692, 0.8547], ["N", 0.6788, 0.475, 0.6943], ["O", 0.2149, 0.3046, 0.807], ["N", 0.8356, 0.3159, 0.7005], ["O", 0.9772, 0.7983, 0.8172], ["N", 0.2355, 0.6812, 0.912], ["Ti", 0.1694, 0.3146, 0.8876], ["O", 0.8172, 0.676, 0.9635], ["O", 0.691, 0.1377, 0.7552], ["O", 0.079, 0.9912, 0.865]]}, "definitions": "The barrier for holes is the channel's valence edge less the insulator's, and that for electrons is the insulator's conduction edge less the channel's. By our own rule, the glass's valence edge passes over one filled level for every 20 anions, which in oxides usually puts it 0.2 to 0.7 eV under the highest, and with nitrogen can put it further. Its conduction edge passes over up to as many empty levels that are spread over fewer than ten atoms.", "run_times": ["r²SCAN and HSE06 on the channel's crystal (8 atoms): 8 s on 16 vCPUs (Intel Xeon).", "melt, quench and vibrations of the glass with PET-MAD, 6 runs (102 atoms): 1,655 to 2,467 s each on 4 vCPUs (AMD EPYC).", "r²SCAN relaxation of the glass in the DFT code, 6 runs (102 atoms): 143 to 379 s each on 16 vCPUs (AMD EPYC, Intel Xeon).", "levels of the glass in the DFT code, once with HSE06 and twice with dielectric-dependent PBE0, 6 runs (102 atoms): 258 to 703 s each on 16 vCPUs (AMD EPYC, Intel Xeon).", "melt and quench of the insulator on the channel with PET-MAD, 10 runs (281 atoms): 1,160 to 2,213 s each on 16 vCPUs (AMD EPYC).", "r²SCAN relaxation of the stack in the DFT code, 10 runs (377 atoms): 191 to 463 s each on 16 vCPUs (AMD EPYC, Intel Xeon)."]}